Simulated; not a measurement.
{"formula": "Zr4RuN2", "space_group": "Cmcm", "property": "Mössbauer parameters", "of": {"nucleus": "99Ru"}, "method": {"name": "r²SCAN", "program": "dft", "known_error": "In our tests its isomer shifts missed 11 measured ones by 0.06 mm/s on average, of a range of 1.9."}, "notes": ["The parameters are for atoms at rest. Velocities are for the γ ray of 89.4 keV. The coupling is eQVzz, for the excited level's tabulated quadrupole moment Q of +231 mb (Stone, IAEA, INDC(NDS)-0833, 2021).", "The isomer shift is against Ru metal, from the density at the nucleus by a straight line that is fitted to the measured shifts of 11 sites. Four of those are complex ions, which we calculated in salts of our own choice. We haven't compared this nucleus's calculated couplings with measured ones."], "structure": {"cell": {"a": 3.295, "b": 11.168, "c": 11.819}, "sites": [["Zr", "4a", 0, 0, 0], ["Zr", "4c", 0, 0.4277, 0.25], ["Zr", "8f", 0, 0.2681, 0.6083], ["Ru", "4c", 0, 0.1085, 0.25], ["N", "8f", 0, 0.3671, 0.0583]], "relaxed_in": "r²SCAN", "starting_structure": "a calculated one from the Alexandria database"}, "values": {"sites": {"Ru": {"isomer_shift_mm_per_s": 0.19, "quadrupole_coupling_mm_per_s": -0.9, "Vzz_1e21_V_per_m2": -11.6, "asymmetry": 0.63, "Vzz_axis": "along c"}}}, "ground_state": {"method": "r²SCAN", "program": "dft", "energy_above_hull_meV_per_atom": 54, "magnetic_order": "none"}, "notes_on_the_results": {"notes": ["By Löwdin's projections, Ru's d orbitals hold 7.38 electrons, and dxy + dx²−y² − (dxz + dyz)/2 − dz² is −0.05, with z along the axis of Vzz. These counts move charge from anions to cations, so they compare only between sites with like neighbours, and to about 0.03 electron. A positive imbalance makes Vzz more positive, but uneven p orbitals, which aren't counted, often outweigh it."]}, "run_times": {"this_property": ["r²SCAN single point with electric field gradients, 2 runs (14 atoms): 9 s (450 k-points) and 30 s (882 k-points) on 16 vCPUs.", "r²SCAN single point (14 atoms, 450 k-points): 11 s on 16 vCPUs (AMD EPYC).", "Together these used 13 vCPU-minutes."]}}